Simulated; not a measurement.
{"formula": "CeHgF6", "space_group": "Fm-3m", "property": "band gap", "method": {"name": "HSE06, without phonons or spin–orbit coupling, but for the values that name the coupling", "program": "dft", "known_error": "In our three tests on gaps that end in an empty f level, HSE06 without spin–orbit coupling lay 0 to 1.1 eV above the measured optical gap."}, "notes": ["The change that spin–orbit coupling makes to the gap is from HSE06 made self-consistent with it."], "structure": {"cell": {"a": 8.895}, "sites": [["Ce", "4a", 0, 0, 0], ["Hg", "4b", 0.5, 0.5, 0.5], ["F", "24e", 0.2434, 0, 0]], "relaxed_in": "r²SCAN", "starting_structure": "a calculated one from the Alexandria database"}, "values": {"band_gap_eV": 4.2, "gap_type": "direct", "valence_top_at": "L", "conduction_bottom_at": "L", "least_direct_gap_eV": 4.2, "band_gap_with_spin_orbit_eV": 3.93, "least_direct_gap_with_spin_orbit_eV": 3.93}, "ground_state": {"method": "r²SCAN", "program": "dft", "energy_above_hull_meV_per_atom": 81, "band_gap_eV": 2.41, "band_gap_with_spin_orbit_eV": 2.18, "magnetic_order": "none"}, "notes_on_the_results": {"notes": ["The conduction bands are as low at Γ, to within 0.01 eV.", "The remaining notes are on the crystal's structure and ground state.", "The crystal lies 81 meV per atom above another structure of this formula, one from our own calculations in space group Pmn2_1."]}, "run_times": {"this_property": ["HSE06 single point (8 atoms, 4×4×4 k-mesh): 17 s on 16 vCPUs (Intel Xeon).", "HSE06 single point with band energies (8 atoms, 3×3×3 k-mesh, bands at 1 k-point): 9 s on 16 vCPUs (AMD EPYC).", "HSE06+SOC single point with band energies (8 atoms, 3×3×3 k-mesh, bands at 1 k-point): 30 s on 16 vCPUs (AMD EPYC).", "Together these used 15 vCPU-minutes."]}}